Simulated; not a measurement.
{"formula": "BaAu2SiSe4", "space_group": "I222", "property": "refractive index and optical absorption", "method": {"name": "r²SCAN+rVV10 by independent particles, moved to HSE06's gap, without excitons, local fields, phonons or spin–orbit coupling", "program": "dft", "known_error": "In our tests on 54 crystals with direct gaps over 1.2 eV, it missed the refractive index measured below the gap by 3% on average, while Abbe numbers were about a quarter too high, and absorption near the edge was often only half the measured."}, "notes": ["If p, d or f levels of Au form a band edge, spin–orbit coupling mixes them, which can brighten a weak or forbidden transition, though not one that parity forbids, and can shrink the spread between polarisations.", "The onsets share the error of HSE06's gap. In our tests on 150 semiconductors to which it gave 1 to 4 eV, HSE06 missed the measured gap by 0.3 eV on average, and was up to about 1 eV too narrow in ionic ones.", "Coordinates of k are in the reciprocal axes of the conventional cell."], "caution": "Some of these results are doubtful; see the notes after them.", "structure": {"cell": {"a": 6.599, "b": 7.921, "c": 8.252}, "sites": [["Ba", "2a", 0, 0, 0], ["Au", "4j", 0, 0.5, 0.1762], ["Si", "2c", 0, 0, 0.5], ["Se", "8k", 0.1929, 0.1739, 0.6605]], "relaxed_in": "r²SCAN+rVV10", "starting_structure": "a calculated one, made by putting other elements into a structure from the Materials Project or the Crystallography Open Database and relaxing it with the learned potential PET-OMat"}, "values": {"refractive_index_at_long_wavelengths": 2.66, "electronic_permittivity": 7.06, "refractive_index_at_589_nm": 2.91, "refractive_index_at_589_nm_by_polarisation": {"along a": 3.02, "along b": 2.95, "along c": 2.77}, "birefringence_at_long_wavelengths": 0.193, "birefringence_at_589_nm": 0.248, "abbe_number": null, "onset_of_direct_absorption_at_1_per_μm_eV": 2.51, "onset_above_band_gap_eV": 1.15, "onset_of_direct_absorption_at_10_per_μm_eV": 3.06, "direct_absorption_at_589_nm_per_μm": 0.42, "efficiency_of_an_ideal_solar_cell_0.5_μm_thick_by_direct_absorption_percent": 11.5}, "ground_state": {"method": "r²SCAN+rVV10", "program": "dft", "energy_above_hull_meV_per_atom": 26, "magnetic_order": "none"}, "notes_on_the_results": {"notes": ["Every transition is moved up by 0.41 eV, which makes the least direct gap 1.55 eV, as in HSE06. The band gap in HSE06 is 1.36 eV, and without phonons nothing is absorbed between the two.", "The transition across r²SCAN+rVV10's least direct gap, at the zone-boundary point k = (0, 0, 1), is weak: its Kane energy 2|p|²/m is 0.22 eV, as a mean over polarisations (0.00 along a, 0.00 along b and 0.65 along c). The first transition at that point whose mean Kane energy is 1 eV or more lies 1.14 eV higher.", "Direct absorption that is under 1 per μm, but can still matter in a thick piece, begins at the least direct gap of 1.55 eV.", "Some polarisation reaches 1 per μm at 2.07 eV, and at 2.67 eV all of them do, a spread of 0.61 eV. By axis, it is first reached at 2.46 eV along a, 2.67 eV along b and 2.07 eV along c.", "Up to 9 eV, the mean ε₂, smoothed, has a peak of 11 at 4.6 eV.", "Light of 589 nm lies above the direct gap, so the index there is the real part of a complex one, which we haven't tested and which can change fast with the wavelength. The mean index rises by 0.2728 from 656 to 486 nm, for an Abbe number of 7.0, which doesn't count, since the crystal absorbs at or near those wavelengths.", "Sunlight (AM1.5G) offers 34.4 mA/cm² above the band gap of 1.36 eV, of which a film 500 nm thick on a mirror, with no reflection at its front, absorbs 12.1 by direct transitions. With only the radiative loss of a perfect absorber with that gap, a film's efficiency would be 11.5%.", "The remaining notes are on the crystal's structure and ground state.", "At its size, the gap in r²SCAN+rVV10 is typically 20 to 40% too narrow, by our tests, and can be under half the real one."]}, "run_times": {"this_property": ["HSE06 single point (8 atoms, 4×4×4 k-mesh): 13 s on 16 vCPUs (AMD EPYC).", "r²SCAN+rVV10 single point with independent-particle optics, 2 runs (8 atoms, 192 k-points): 40 s (1 k-point for the optics, 18 empty bands) and 21 min (45 empty bands) on 4 vCPUs (AMD EPYC).", "Together these used 92 vCPU-minutes."]}}